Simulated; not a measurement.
{"formula": "CsCu2Br3", "space_group": "Cmcm", "property": "vacancy", "of": {"defect": "Cs vacancy", "charge": 0}, "method": {"name": "r²SCAN+rVV10 supercell, relaxed in a fixed cell", "program": "dft", "known_error": "In 25 pure metals the vacancy's energy was 0.3 eV from the measured one on average and up to 1.1 eV off, and five vacancies other than O's in compounds with a gap were 0.2 to 1.1 eV too low; no alloy or metallic compound was checked, and of magnetic compounds only two oxides, whose O vacancies were 0.3 and 0.9 eV too high."}, "notes": ["It is in a supercell of 72 atoms that repeats every 11.5 Å.", "In the compound the chemical potential of Cs is at most its element's, and wherever it is lower, the vacancy costs less by as much.", "Only the neutral defect was calculated, though in a crystal with a gap a charged one may cost less.", "The remaining notes are on the crystal's structure and ground state.", "r²SCAN binds monovalent Cu in halides too weakly against divalent Cu and the metal, by 0.3 to 0.5 eV for each Cu atom in our tests against measurement. So it makes the real CuCl, CuBr and CuI unstable, and halides with less Cu too stable.", "r²SCAN+rVV10 puts Cu's and Ag's filled d levels too high, so such a compound's gap is typically 1 to 2 eV too narrow, and can close."], "caution": "Some of these results are doubtful; see the notes after them.", "structure": {"cell": {"a": 9.556, "b": 12.222, "c": 5.733}, "sites": [["Cs", "4c", 0, 0.1679, 0.25], ["Cu", "8e", 0.365, 0, 0], ["Br", "4c", 0, 0.6316, 0.25], ["Br", "8g", 0.2201, 0.8839, 0.25]], "relaxed_in": "r²SCAN+rVV10", "starting_structure": "a measured one from the Crystallography Open Database"}, "values": {"formation_energy_with_its_atom_put_in_its_element_eV": 3.79, "the_same_with_no_atom_moved_eV": 3.89, "element_as": "bcc Cs (space group Im-3m)", "change_of_net_moment_muB": null}, "ground_state": {"method": "r²SCAN+rVV10", "program": "dft", "energy_above_hull_meV_per_atom": 1, "magnetic_order": "none"}, "notes_on_the_results": {"notes": ["Relaxing moves the nearest atoms: 10 Br by between 0.17 Å inwards and 0.23 Å outwards; 4 Cu by 0.13 Å inwards.", "It has no moment in this cell, where both spins share an odd number of electrons equally, though a lone vacancy would have at least one unpaired. The crystal's gap in r²SCAN+rVV10 is 1.88 eV, and the vacancy leaves 1.0 holes in the valence band or near it. Electrons or holes crowd the band of so small a cell, and an estimate of that, 0.09 eV, has been taken off the energy.", "Many real oxides, nitrides and halides trap a hole on one or two anions beside a cation's vacancy, and a functional without exact exchange tends to spread it. So such a vacancy's empty levels may lie much deeper in the gap, and nothing here shows that it is a shallow acceptor.", "The vacancy is set against the supercell relaxed without it, which lies 0.11 eV under the undistorted crystal. A learned potential (PET-OMat) gave DFT its first guess. It finds the crystal itself ready to distort, as DFT does, so it didn't look for other minima, and one may be lower. From the undistorted crystal, DFT reached the same energy.", "The remaining notes are on the crystal's structure and ground state.", "Its volume ends 5% smaller than in the measured structure from which it began, which is beyond the usual error."]}, "run_times": {"this_property": ["The learned potential PET-OMat, relaxations of a supercell with a vacancy (71 atoms, 1 defect position): 2.2 min on 16 vCPUs (AMD EPYC).", "r²SCAN+rVV10 relaxation in a fixed cell, 3 runs (6 k-points): from 40 s (71 atoms, 5 steps) to 56 s (71 atoms, 7 steps) on 16 vCPUs (AMD EPYC), summing to 2.3 min.", "r²SCAN+rVV10 single point, 7 runs: from 23 s (71 atoms, 6 k-points) to 60 s (71 atoms, 15 k-points) on 16 vCPUs (AMD EPYC), summing to 5.6 min.", "r²SCAN+rVV10 single point, 2 runs (12 atoms): 9 s (36 k-points) and 15 s (90 k-points) on 4 vCPUs (AMD EPYC).", "Together these used 2.7 vCPU-hours.", "Its runs, timed or not, include those on the perfect crystal, but not any shared ones behind its element's energy."]}}